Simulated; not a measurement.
{"formula": "Ni15CuSb4", "space_group": "P4/mmm", "property": "orbital make-up of the electronic states", "method": {"name": "r²SCAN, with Löwdin's projections of the states", "program": "our DFT code", "known_error": "In our tests on 61 crystals, our DFT code and VASP agreed within 0.05 eV on a centre and 1 point on a share nine times in ten, but another choice of orbitals often changes a share by 10 to 60% of itself, and typically moves a centre by 0.1 eV, or by 0.3 for an early metal's d and 0.7 for a metal's p."}, "notes": ["Our DFT code projects the states on free atoms' orbitals, made orthogonal by Löwdin's method, and our own script averages over energy, so counts and shares are approximate.", "A shell's centre is the mean energy of the middle 80% of its filled states, over all its element's atoms, and its marks are the means around their 10% and 90% points. Its count includes its share of the bonds, so a formally empty shell has one too.", "Energies are from the Fermi level, and states are counted down to −12 eV, or −17 for Sb 5s and Sb 5p. A shell may have gaps between its marks, so its centre is a mean and needn't be a level. Weight in a distant band can pull a mark far out, and the centre too.", "Densities of states are of both spins, and are converged to about 5%, except beside narrow peaks and in dips. Those at the Fermi level are averaged over about 0.1 eV, so beside a steep edge they take in its tail.", "The rest of the states lies in shells that aren't named, such as most elements' outer s, or in no orbital, as between the atoms. Most metals' empty p shells aren't projected on, so their neighbours' counts and shares take in part of that weight.", "These states are calculated without spin–orbit coupling, which would split Sb 5p.", "The remaining notes are on the crystal's structure and ground state.", "r²SCAN can give a metal moments that are too large, or that the real one lacks, and can choose the wrong order."], "caution": "The crystal's structure or ground state is in some doubt; see the notes after the results.", "structure": {"cell": {"a": 3.68, "c": 18.019}, "sites": [["Ni", "1a", 0, 0, 0], ["Ni", "2e", 0, 0.5, 0.5], ["Ni", "2g", 0, 0, 0.1967], ["Ni", "2g", 0, 0, 0.3984], ["Ni", "4i", 0, 0.5, 0.0904], ["Ni", "4i", 0, 0.5, 0.2956], ["Cu", "1c", 0.5, 0.5, 0], ["Sb", "2h", 0.5, 0.5, 0.1893], ["Sb", "2h", 0.5, 0.5, 0.3969]], "relaxed_in": "r²SCAN", "starting_structure": "a calculated one from the Alexandria database"}, "values": {"filled_shells": {"Ni 3d": {"electrons_per_atom": 8.9, "centre_eV": -2.04, "lower_mark_eV": -3.9, "upper_mark_eV": -0.7}, "Cu 3d": {"electrons_per_atom": 9.7, "centre_eV": -2.85, "lower_mark_eV": -4.2, "upper_mark_eV": -1.0}, "Sb 5s": {"electrons_per_atom": 1.6, "centre_eV": -11.09, "lower_mark_eV": -12.8, "upper_mark_eV": -4.6}, "Sb 5p": {"electrons_per_atom": 3.5, "centre_eV": -5.5, "lower_mark_eV": -7.6, "upper_mark_eV": -2.6}}, "states_at_the_fermi_level_per_eV_per_atom": 0.52, "mean_states_per_eV_per_atom_in_ranges_from_the_fermi_level": {"−1.5 to 0 eV": 1.78, "−0.3 to 0 eV": 0.45, "0 to 0.3 eV": 0.86, "0 to 1.5 eV": 0.49}, "shares_at_the_fermi_level_percent": {"Ni 3d": 80, "Sb 5p": 12, "Cu 3d": 1, "Sb 5s": 1, "the rest": 6}, "states_at_the_fermi_level_per_eV_per_atom_of_its_element": {"Ni 3d": 0.56, "Cu 3d": 0.13, "Sb 5s": 0.017, "Sb 5p": 0.31}}, "ground_state": {"method": "r²SCAN", "program": "our DFT code", "energy_above_hull_meV_per_atom": 35, "magnetic_order": "ferromagnetic", "kind_of_order_is_decided_in_this_method": false}, "notes_on_the_results": {"notes": ["Within 1.5 eV of the Fermi level the density of states, per eV and atom and averaged over about 0.1 eV, is highest (3.77) at the lower end of that range. Within 1.5 eV of the Fermi level it is lowest (0.30) at the upper end of that range.", "The remaining notes are on the crystal's structure and ground state.", "The magnetic order is undecided, since the lowest states are too close to rank with confidence."]}, "run_times": {"this_property": ["Our DFT code, r²SCAN single point with density of states (20 atoms, 300 k-points, 1,296-point k-mesh for the density of states, spin-polarised): 3.9 min on 16 vCPUs (Intel Xeon)."]}}